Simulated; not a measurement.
{"formula": "C13H9MnNO5", "space_group": "Imma", "property": "magnetocrystalline anisotropy and orbital moments", "method": {"name": "r²SCAN with spin–orbit coupling, in the projected form, by second variation, without the spins' canting", "program": "dft", "known_error": "On insulators with first-row d³ or high-spin d⁵ ions in our tests, it missed the measured anisotropy by up to 0.35 meV per magnetic atom. On eight of those in the DFT code, second variation missed by up to 0.13 meV, which was half of that crystal's measured value, and gave the wrong sign for one with a tiny anisotropy. r²SCAN has no unique form for spins that can tilt. On 60 random magnets with small cells, in the DFT code but with older PAW data and coarser k-meshes, the spin–orbit part in its multicollinear form, which we trust less, differed from the projected form's by a median of 21%, and had the other sign for 6."}, "notes": ["These values belong to the calculated collinear order, which may well not be the real one, and another order would have others.", "The anisotropy is for 0 K, and includes the dipolar energy.", "The remaining notes are on the crystal's structure and ground state.", "Without a U, the gap in r²SCAN+rVV10 of a compound with moments on an open d shell can be several times too narrow.", "r²SCAN+rVV10 can choose the wrong magnetic order, or give one to a crystal that really has none."], "caution": "Some of these results are doubtful; see the notes after them.", "structure": {"cell": {"a": 7.184, "b": 19.56, "c": 9.202}, "sites": [["N", "4e", 0, 0.25, 0.5176], ["H", "4e", 0, 0.25, 0.9331], ["H", "8h", 0, 0.1455, 0.5191], ["H", "8h", 0, 0.14, 0.7937], ["H", "16j", 0.2033, 0.0605, 0.455], ["Mn", "4c", 0.25, 0.25, 0.25], ["C", "4e", 0, 0.25, 0.8157], ["C", "8h", 0, 0.0678, 0.0483], ["C", "8h", 0, 0.1413, 0.0957], ["C", "8h", 0, 0.1897, 0.5889], ["C", "8h", 0, 0.1889, 0.7385], ["C", "16j", 0.1677, 0.0335, 0.0242], ["O", "4e", 0, 0.25, 0.3736], ["O", "16j", 0.156, 0.1699, 0.1118]], "relaxed_in": "r²SCAN+rVV10", "starting_structure": "a measured one from the Crystallography Open Database"}, "values": {"anisotropy_constant_MJ_per_m3": 0.0099, "anisotropy_energy_meV_per_magnetic_atom": 0.02, "easy_axis": "c", "hard_axis": "a", "direction_is_clear_of_the_known_error": false}, "ground_state": {"method": "r²SCAN+rVV10", "program": "dft", "energy_above_hull_meV_per_atom": 252, "magnetic_order": "antiferromagnetic"}, "notes_on_the_results": {"notes": ["In the calculated order, spins are opposed in all of the Mn–Mn pairs at 3.59 Å. The real crystal's pattern can be another.", "Spin–orbit coupling is added to the collinear state by second variation. In r²SCAN the spin moments within atomic spheres are Mn ±4.15 μB. Without spin–orbit coupling, and on a rough k-mesh, the gap is about 1.5 eV.", "The easiest direction comes out as c. Spins along b cost 0.0200 meV per magnetic atom more, and along a, the hardest, 0.1021. The barrier between the first two is K = 0.0099 MJ/m³. K is less than semilocal functionals usually miss by in an insulator, so which direction is easier isn't settled.", "In meV per magnetic atom, the energy along b less that along c is made of +0.0212 from spin–orbit coupling in second variation and −0.0012 from the dipolar fields between the atoms (without a sample's shape). Half the change in each element's spin–orbit energy is N +0.0015, H +0.0000, Mn +0.0100, C +0.0003, O +0.0092. That splits what two elements cause together equally between them, and would add up to the first part if second order were exact.", "Orbital moments projected on orthogonalised (Löwdin) atomic orbitals are all under 0.002 μB.", "The dipolar part is summed over the spin density of the run without spin–orbit coupling. It leaves out each atom's field on itself, taking an atom to be all the points that lie nearest to it. With touching spheres as the atoms, it would be +0.0001 meV per magnetic atom, in place of −0.0012.", "In its projected form, r²SCAN sees the spin density only along the direction that is being tested, so a tilt of the spins away from that direction has no exchange field. Symmetry lets the spins cant when they lie along some of these directions. The projected form leaves out the energy of that canting, which can exceed the whole anisotropy, and reverse its sign. Second variation in the multicollinear form, which includes canting but can also give an ion a false anisotropy, above all one of spin ½, would make the whole energy along b less that along c +0.0315 meV per magnetic atom, in place of +0.0200.", "The finest k-mesh has 128 points, with a smearing of 0.05 eV. The directions are compared by their free energies at that smearing. The PAW data and the cutoff, of 594 eV, are the defaults of the DFT code."]}, "run_times": {"this_property": ["r²SCAN single point (58 atoms, 16 k-points, spin-polarised): 21 s on 8 vCPUs (Intel Xeon).", "NumPy and SciPy, dipolar sum over the spin density: 58 s on 8 vCPUs (Intel Xeon).", "r²SCAN single point with force-theorem magnetic anisotropy, continued from the converged state, 3 runs (58 atoms, 16 k-points, spin-polarised): from 64 s to 3.6 min (128-point k-mesh for the non-self-consistent bands) on 8 vCPUs (Intel Xeon), summing to 7.6 min.", "Together these used 72 vCPU-minutes."]}}